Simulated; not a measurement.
{"property": "core-level binding energies and their shifts (XPS)", "surface": "α-cristobalite SiO₂(101) with 4.9 single silanols per nm²", "species": "What this step leaves on the surface.", "step": "First ligand exchange, on α-cristobalite SiO₂(101) with 4.9 single silanols per nm²: Cu(dmap)₂ binds at O–H and loses dmap as Hdmap", "equation": "O–H* + Cu(dmap)₂ → O–Cu(dmap)* + Hdmap", "notation": "A star marks what is bound to the surface. dmap is 1-dimethylamino-2-propoxo.", "molecules": ["Cu(dmap)₂, bis(1-dimethylamino-2-propoxo)copper", "Hdmap, 1-dimethylamino-2-propanol"], "structure_from": "r²SCAN+rVV10 in our DFT code relaxed it, after a search with a learned potential. In that functional the step's energy is -0.60 eV, where a negative one is downhill. That doesn't show that the step occurs, and the product may have lower forms.", "series": ["Core levels after a step on several surfaces: Cu(dmap)₂ binds at X–H and loses dmap as Hdmap, changing the surface", "Core levels after a step on α-cristobalite SiO₂(101) with 4.9 single silanols per nm²: M(dmap)₂ binds at O–H and loses dmap as Hdmap, changing the central atom M", "Core levels after a step on α-cristobalite SiO₂(101) with 4.9 single silanols per nm²: CuL₂ binds at O–H and loses L as HL, changing the ligand L"], "slab": "The slab was cut from the bulk crystal, with two sheets of tetrahedra. Its lowest layers are held at the bulk's places, and their cut bonds are capped with H. Its top was annealed with the learned potential PET-MAD-S 1.6, and r²SCAN+rVV10 then chose among several forms. Here its cell has 65 O, 32 Si, 27 H, Cu, 5 C and N in all, on 1.63 nm², which makes 0.61 of the added species per nm².", "definition": "A binding energy is the energy that takes one electron out of that atom's core shell, with the other electrons relaxed and the nuclei held, as in the main line of an X-ray photoelectron spectrum (XPS). It counts from the clean face's vacuum level, with the substrate's own lines held where they are on the clean face, as spectra are aligned in practice. A measured spectrum counts from the sample's Fermi level, and so lies several eV lower, so it's the distances between the lines here, the substrate's included, that compare with one. A shift is this line less the other, so that a positive one is a higher binding energy. Its initial-state part is the change in the depth of the shell's Kohn–Sham level without a hole, and its final-state part is the rest, which is negative where the hole is better screened. Satellites, multiplets and vibrations are left out.", "method": "Plane-wave PAW DFT in VASP 6.6.1, in r²SCAN, HSE06 and PBEsol, all on that one structure, with a cutoff of 450 eV, real-space projectors, Gaussian smearing of 0.05 eV, the Γ point, and the Coulomb kernel cut off across the vacuum. The PAW files are O, Si_GW, H, Cu, C and N_GW. Each energy is the difference of two self-consistent total energies, with and without the hole (ΔSCF). The hole is spherical and has no spin, and the rest of the core is frozen. The runs are spin-polarised, with the total moment held at 1 μB. The electron leaves the slab. Our own classical correction turns the thin slab, with a hole in every cell, into a thick solid with one hole. It treats the hole as a charge in a layered dielectric (after Komsa and Pasquarello, Phys. Rev. Lett. 110, 095505, 2013), whose permittivity is the slab's own answer to a field in r²SCAN. With a hole the bands' fillings are held, with few or no empty bands, so VASP's warnings of too few bands and of their order are expected. The energy is minimised until a step gains under 3 meV, or for at most 21 steps (twice, if those still gain over 30), in PBEsol from the ground state's orbitals, and then in each other functional from the last one's. That aims at the state which grows out of the ground state, though where the hole pulls an empty level down, electrons can drift into it. Charges are Bader's, from critic2, and count the hole's own. They're only a rough guide to a shift, since a hole makes its atom's basin swell, and the border between two atoms of one element moves easily. So a species' gain of Bader electrons overstates what the hole draws from the slab, most of all where its atom is bonded to the surface. A bond here is a distance within about 0.4 Å of the sum of two covalent radii.", "scale": "The calculation gives only differences, so each functional is made to match one measured line of each element, which no shift depends on: Cu 2p3/2 at 932.7 eV from the Fermi level in copper (as given by the X-Ray Data Booklet), with HSE06 made to match r²SCAN on Cu(hfac)(vtms) gas instead; O 1s at 539.9 eV in H2O gas (as given by Ozaki et al., 2016); N 1s at 405.52 eV in NH3 gas (as given by Jana and Herbert, 2023); C 1s at 290.84 eV in CH4 gas (as given by Wang and Chong, 2025); Si 2p3/2 at 107.1 eV in SiH4 gas (our estimate from the 107.3 eV that Ozaki et al., 2016 give for Si 2p, which we take for the doublet's centre). ", "known_errors": "Our lab check was on OH, water and small molecules on oxides, half of them on TiO₂. r²SCAN missed 14 measured shifts between two lines of one element in one sample by 0.30 eV on average, or 11% of their mean size (HSE06 by 0.31 eV and PBEsol by 0.29 eV), and by 1.1 at most, and had the right sign in 14 of the 14 of 0.2 eV or more. It missed 4 distances between lines of unlike elements by 0.34 eV on average, or 0.16% (HSE06 by 0.26 eV and PBEsol by 0.53 eV), and by 0.5 at most. That met our own marks. It had no case like this one, with such a species on this sort of substrate, so these values' errors may be larger. A transition metal's own line in a compound is less sure: r²SCAN missed 6 measured shifts of Ti, Cr, Fe and Co between gases by 0.45 eV on average, or 18% (HSE06 by 0.30 eV). The scale of Cu is set in a metallic crystal, and carries over to other materials less well. On such scales r²SCAN's binding energies of gases were off from measurements by -0.1 to +0.1 eV for Sn, -1.2 to -0.3 eV for Ti, -1.1 to -0.3 eV for Cr, +0.3 to +0.4 eV for Fe and +0.2 to +0.9 eV for Co (at most 0.3%), and no other element was tested. A distance between such a line and another element's has that error too, and shifts between like compounds should be surer. On the molecules by which we chose the PAW files, r²SCAN's shifts differed on average from those of all-electron PySCF, whose whole core relaxes, by 0.09 eV for Cu (16%; 3 molecules; 0.10 eV in the final-state part alone), 0.03 eV for O (2%; 8 molecules; 0.05 eV in the final-state part alone), 0.04 eV for N (1%; 8 molecules; 0.02 eV in the final-state part alone), 0.05 eV for C (1%; 10 molecules; 0.03 eV in the final-state part alone) and 0.18 eV for Si (7%; 6 molecules; 0.11 eV in the final-state part alone). In tests on a few insulators and semiconductors, a line moved by 0.03 eV on average and 0.16 at most with the holes twice as far apart, at the same coverage (21 holes, in PBEsol); by 0.03 eV on average and 0.10 at most with a thicker slab (9 holes, in PBEsol); by 0.01 eV on average and 0.08 at most with a finer k-mesh (15 holes, in PBEsol); by 0.03 eV on average and 0.13 at most with a cutoff of 600 eV and exact projectors (9 holes, in r²SCAN). Between our thin slabs of one compound, the distance of the substrate's own lines from each other varies by up to about 0.4 eV (0.7 in SrTiO₃). No shift of a surface species from a free molecule was checked against measurements, and such a one also has the error of the face's vacuum level. The lines are for this coverage, and include the field of the species in the other cells. In three PBEsol tests outside metals, a quarter of the coverage moved a line by 0.14 to 0.37 eV, or 14 to 27% of the species' change to the vacuum level. A line also depends on its structure: bonds 0.02 Å shorter moved one molecule's Hf 4f by 0.22 eV.", "substrate": {"about": "Its own lines are of a hole on one atom near the clean slab's middle, which is only 4 Å under its outermost atoms, moved by their initial-state shifts to the mean of that element's atoms there.", "binding_energy_eV": {"Si 2p3/2": {"r²SCAN": 108.64, "HSE06": 108.69, "PBEsol": 108.4}, "O 1s": {"r²SCAN": 537.97, "HSE06": 537.95, "PBEsol": 537.94}}, "electronic_permittivity_in_the_slab's_middle_in_r²SCAN": 2.2, "change_of_the_vacuum_level_from_the_clean_face's_in_r²SCAN_eV": -1.02}, "lines": [{"line": "Cu 2p3/2", "atom": "Cu1", "which_is": "Cu in C5H12CuNO, bonded to O and N, and to 2 O of the surface", "atoms_like_it_with_itself": 1, "bond_lengths_ang": {"O": [1.87], "N": [2.04], "surface O": [1.84, 2.24]}, "height_over_the_clean_face's_outermost_heavy_atom_ang": 0.5, "doubt": "The atom has a moment, so its measured line is split by the hole's spin, and this is only about the mean of those parts.", "binding_energy_eV": {"r²SCAN": 939.79, "HSE06": 940.32, "PBEsol": 939.5}, "shifts": [{"from": "free Cu(hfac)(vtms)'s Cu bonded to 2 O and 2 C", "eV": {"r²SCAN": 0.11, "HSE06": 0.64, "PBEsol": -0.21}, "initial-state_part_in_r²SCAN_eV": 1.53, "final-state_part_in_r²SCAN_eV": -1.42}], "in_r²SCAN": {"bader_charge_without_and_with_the_hole_e": [1.1, 1.38], "species'_gain_of_bader_electrons_with_the_hole": 0.31, "moment_without_and_with_the_hole_muB": [0.61, 0.04], "correction_for_the_hole's_images_already_included_eV": 2.15}}, {"line": "O 1s", "atom": "O2", "which_is": "O in C5H12CuNO, bonded to C and Cu", "atoms_like_it_with_itself": 1, "bond_lengths_ang": {"C": [1.41], "Cu": [1.87]}, "hydrogen_bonds": ["accepted from O, 1.57 Å from the H"], "height_over_the_clean_face's_outermost_heavy_atom_ang": 1.4, "binding_energy_eV": {"r²SCAN": 537.05, "HSE06": 537.02, "PBEsol": 537.21}, "shifts": [{"from": "the substrate's own line", "eV": {"r²SCAN": -0.92, "HSE06": -0.94, "PBEsol": -0.73}, "initial-state_part_in_r²SCAN_eV": -0.16, "final-state_part_in_r²SCAN_eV": -0.76}, {"from": "free H2O's O bonded to 2 H", "eV": {"r²SCAN": -2.85, "HSE06": -2.88, "PBEsol": -2.69}, "initial-state_part_in_r²SCAN_eV": 0.43, "final-state_part_in_r²SCAN_eV": -3.28}], "in_r²SCAN": {"bader_charge_without_and_with_the_hole_e": [-1.17, -0.71], "species'_gain_of_bader_electrons_with_the_hole": 0.22, "correction_for_the_hole's_images_already_included_eV": 2.21}}, {"line": "N 1s", "atom": "N3", "which_is": "N in C5H12CuNO, bonded to 3 C and Cu", "atoms_like_it_with_itself": 1, "bond_lengths_ang": {"C": [1.47, 1.47, 1.48], "Cu": [2.04]}, "height_over_the_clean_face's_outermost_heavy_atom_ang": 1.8, "binding_energy_eV": {"r²SCAN": 406.34, "HSE06": 406.39, "PBEsol": 406.52}, "shifts": [{"from": "free NH3's N bonded to 3 H", "eV": {"r²SCAN": 0.82, "HSE06": 0.87, "PBEsol": 1.0}, "initial-state_part_in_r²SCAN_eV": 3.49, "final-state_part_in_r²SCAN_eV": -2.67}], "in_r²SCAN": {"bader_charge_without_and_with_the_hole_e": [-1.08, -1.14], "species'_gain_of_bader_electrons_with_the_hole": 0.16, "moment_without_and_with_the_hole_muB": [0.14, 0.04], "correction_for_the_hole's_images_already_included_eV": 2.24}}, {"line": "C 1s", "atom": "C4", "which_is": "C in C5H12CuNO, bonded to 3 H and N", "atoms_like_it_with_itself": 1, "bond_lengths_ang": {"H": [1.09, 1.09, 1.1], "N": [1.47]}, "height_over_the_clean_face's_outermost_heavy_atom_ang": 1.3, "binding_energy_eV": {"r²SCAN": 291.73, "HSE06": 291.73, "PBEsol": 291.7}, "shifts": [{"from": "free CH4's C bonded to 4 H", "eV": {"r²SCAN": 0.89, "HSE06": 0.89, "PBEsol": 0.86}, "initial-state_part_in_r²SCAN_eV": 2.37, "final-state_part_in_r²SCAN_eV": -1.48}], "in_r²SCAN": {"bader_charge_without_and_with_the_hole_e": [0.33, -0.76], "species'_gain_of_bader_electrons_with_the_hole": 0.1, "correction_for_the_hole's_images_already_included_eV": 2.2}}, {"line": "C 1s", "atom": "C5", "which_is": "C in C5H12CuNO, bonded to 3 H and N", "atoms_like_it_with_itself": 1, "bond_lengths_ang": {"H": [1.09, 1.09, 1.1], "N": [1.47]}, "height_over_the_clean_face's_outermost_heavy_atom_ang": 2.8, "binding_energy_eV": {"r²SCAN": 292.28, "HSE06": 292.29, "PBEsol": 292.25}, "shifts": [{"from": "free CH4's C bonded to 4 H", "eV": {"r²SCAN": 1.44, "HSE06": 1.45, "PBEsol": 1.41}, "initial-state_part_in_r²SCAN_eV": 2.8, "final-state_part_in_r²SCAN_eV": -1.36}], "in_r²SCAN": {"bader_charge_without_and_with_the_hole_e": [0.29, -0.79], "species'_gain_of_bader_electrons_with_the_hole": 0.11, "correction_for_the_hole's_images_already_included_eV": 2.31}}, {"line": "C 1s", "atom": "C6", "which_is": "C in C5H12CuNO, bonded to 2 H, N and C", "atoms_like_it_with_itself": 1, "bond_lengths_ang": {"H": [1.09, 1.1], "N": [1.48], "C": [1.52]}, "height_over_the_clean_face's_outermost_heavy_atom_ang": 2.3, "binding_energy_eV": {"r²SCAN": 291.96, "HSE06": 291.97, "PBEsol": 291.99}, "shifts": [{"from": "free CH4's C bonded to 4 H", "eV": {"r²SCAN": 1.12, "HSE06": 1.13, "PBEsol": 1.15}, "initial-state_part_in_r²SCAN_eV": 2.76, "final-state_part_in_r²SCAN_eV": -1.64}], "in_r²SCAN": {"bader_charge_without_and_with_the_hole_e": [0.29, -0.74], "species'_gain_of_bader_electrons_with_the_hole": 0.13, "correction_for_the_hole's_images_already_included_eV": 2.28}}, {"line": "C 1s", "atom": "C7", "which_is": "C in C5H12CuNO, bonded to H, O and 2 C", "atoms_like_it_with_itself": 1, "bond_lengths_ang": {"H": [1.1], "O": [1.41], "C": [1.52, 1.52]}, "height_over_the_clean_face's_outermost_heavy_atom_ang": 2.5, "binding_energy_eV": {"r²SCAN": 292.39, "HSE06": 292.42, "PBEsol": 292.45}, "shifts": [{"from": "free CH4's C bonded to 4 H", "eV": {"r²SCAN": 1.55, "HSE06": 1.58, "PBEsol": 1.61}, "initial-state_part_in_r²SCAN_eV": 3.19, "final-state_part_in_r²SCAN_eV": -1.64}], "in_r²SCAN": {"bader_charge_without_and_with_the_hole_e": [0.63, -0.53], "species'_gain_of_bader_electrons_with_the_hole": 0.15, "correction_for_the_hole's_images_already_included_eV": 2.29}}, {"line": "C 1s", "atom": "C8", "which_is": "C in C5H12CuNO, bonded to 3 H and C", "atoms_like_it_with_itself": 1, "bond_lengths_ang": {"H": [1.09, 1.09, 1.09], "C": [1.52]}, "height_over_the_clean_face's_outermost_heavy_atom_ang": 2.8, "binding_energy_eV": {"r²SCAN": 290.91, "HSE06": 290.89, "PBEsol": 290.93}, "shifts": [{"from": "free CH4's C bonded to 4 H", "eV": {"r²SCAN": 0.07, "HSE06": 0.05, "PBEsol": 0.09}, "initial-state_part_in_r²SCAN_eV": 1.35, "final-state_part_in_r²SCAN_eV": -1.28}], "in_r²SCAN": {"bader_charge_without_and_with_the_hole_e": [-0.01, -1.12], "species'_gain_of_bader_electrons_with_the_hole": 0.1, "correction_for_the_hole's_images_already_included_eV": 2.32}}, {"line": "O 1s", "atom": "O9", "which_is": "surface O bonded to H and Si, and to Cu of the species", "atoms_like_it_with_itself": 1, "bond_lengths_ang": {"H": [0.97], "Si": [1.65], "species Cu": [2.24]}, "height_over_the_clean_face's_outermost_heavy_atom_ang": 0.0, "binding_energy_eV": {"r²SCAN": 538.89, "HSE06": 538.94, "PBEsol": 538.79}, "shifts": [{"from": "the substrate's own line", "eV": {"r²SCAN": 0.92, "HSE06": 0.99, "PBEsol": 0.84}, "initial-state_part_in_r²SCAN_eV": 0.86, "final-state_part_in_r²SCAN_eV": 0.06}], "in_r²SCAN": {"bader_charge_without_and_with_the_hole_e": [-1.47, -0.88], "correction_for_the_hole's_images_already_included_eV": 2.08}}, {"line": "O 1s", "atom": "O10", "which_is": "surface O bonded to Si, and to Cu of the species", "atoms_like_it_with_itself": 1, "bond_lengths_ang": {"Si": [1.59], "species Cu": [1.84]}, "height_over_the_clean_face's_outermost_heavy_atom_ang": -0.4, "binding_energy_eV": {"r²SCAN": 536.24, "HSE06": 536.24, "PBEsol": 536.31}, "shifts": [{"from": "the substrate's own line", "eV": {"r²SCAN": -1.74, "HSE06": -1.71, "PBEsol": -1.63}, "initial-state_part_in_r²SCAN_eV": -1.02, "final-state_part_in_r²SCAN_eV": -0.72}], "in_r²SCAN": {"bader_charge_without_and_with_the_hole_e": [-1.46, -0.84], "correction_for_the_hole's_images_already_included_eV": 2.06}}], "agreement_of_the_functionals": {"shifts_whose_sign_they_agree_on": 9, "shifts_whose_sign_they_disagree_on": 1, "other_shifts_within_0.1_eV_of_zero_in_one_or_more": 1, "their_mean_span": "0.17 eV, or 15% of the shifts' mean size"}, "clean_face's_top_atoms'_binding_energies_in_r²SCAN_eV": ["O bonded to H and Si, 0.3 Å deep: 538.52", "O bonded to 2 Si, 1.3 Å deep: 538.13", "O bonded to 2 Si, 1.9 Å deep: 538.04", "O bonded to 2 Si, 2.9 Å deep: 537.98"], "structure": {"about": "In Å, with z along the outward normal. The atoms with lines are numbered, and the rest of the species and the slab's nearest atoms follow.", "cell_ang": [[12.857, 0.0, 0.0], [-2.052, 12.692, 0.0], [0.0, 0.0, 22.0]], "atoms": ["Cu1 0.00 0.00 0.00", "O2 -1.19 1.16 0.87", "N3 -0.64 -1.45 1.29", "C4 -0.83 -2.80 0.73", "C5 0.40 -1.49 2.32", "C6 -1.92 -0.91 1.80", "C7 -1.80 0.59 2.02", "C8 -3.15 1.23 2.28", "O9 0.77 2.03 -0.54", "O10 1.18 -1.09 -0.90", "H -1.15 0.78 2.89", "H -3.04 2.31 2.40", "H -3.83 1.05 1.45", "H -3.60 0.83 3.19", "H -2.68 -1.09 1.02", "H -2.22 -1.44 2.71", "H 0.10 -2.16 3.14", "H 0.58 -0.49 2.72", "H 1.32 -1.86 1.87", "H -1.59 -2.78 -0.05", "H 0.11 -3.15 0.32", "H -1.16 -3.48 1.53", "H 0.17 2.40 0.12", "H -2.20 1.73 -0.19", "Si 0.93 -1.84 -2.29", "Si 0.99 2.85 -1.96", "O -3.13 -2.42 -1.84", "H 3.52 -1.09 -0.28", "O -2.76 2.13 -0.92", "O 1.17 1.71 -3.08", "O 1.53 -0.90 -3.50", "O 1.69 -3.28 -2.33", "O -0.35 3.70 -2.27", "O 2.25 3.85 -1.86", "O -0.63 -2.20 -2.62", "Si -2.10 -1.60 -2.79", "O -2.01 -0.05 -2.28", "O 3.42 0.64 -2.33", "Si 2.24 0.55 -3.43", "O 0.55 -5.64 -1.83", "O -4.58 -4.13 -0.45", "O 4.45 -0.84 -0.41", "Si -4.39 -3.44 -1.91", "H -2.89 4.31 -0.52"]}, "run_times": ["the ground state of a slab in VASP, in PBEsol and then r²SCAN and then HSE06, with its answer to a field (131 atoms): 2,375 s on 16 vCPUs (AMD EPYC).", "a core hole of a slab in VASP, in PBEsol and then r²SCAN and then HSE06, 10 runs (131 atoms): 1,228 to 3,051 s each on 16 vCPUs (AMD EPYC, Intel Xeon)."]}